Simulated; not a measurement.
{"film": "RuAl", "face": "RuAl(110)", "precursor": "RuO4", "co_reactants": ["Al(CH3)2Cl", "H2"], "about": "A calculated cycle of thermal atomic layer deposition (ALD), in growth on one face of the film itself, so it says nothing of nucleation on another material. Its values are calculated, and use a measurement only where they say so. The precursor and the process may never have been tried, and volatility wasn't calculated. * marks an adsorbed species, (g) a gas and (s) a solid. Formulas show which atoms are joined, and no multiple bonds.", "caveat": "In rev-vdW-DF2's tests of this slab with Cl, CO and an adatom, a finer k-mesh than the energies' moved an energy of adsorption by up to 0.007 eV (0.4%), a wider cell (where the site was the same) by 0.01 eV (0.6%), and more held layers by 0.05 eV (2.7%), where the percentages are of those energies' mean size. The clean slab has no moment in rev-vdW-DF2, but r²SCAN+rVV10 has a magnetic state that is 1 meV an atom lower, which isn't used.", "series": ["Thermal ALD on RuAl(110) with Al(CH3)2Cl and then H2, in which the metal's precursor changes", "Thermal ALD on RuAl(110) from RuO4, in which the co-reactant changes", "Thermal ALD from RuO4 and Al(CH3)2Cl and then H2, in which the film or its face changes"], "conditions": "RuO4 at 10 Pa for 2 s, then Al(CH3)2Cl at 100 Pa for 10 s, then H2 at 100 Pa for 10 s, each followed by 5 s in vacuum. Single Al(CH3)2Cl units are in equilibrium with larger molecules, which are taken to land as such units with no barrier.", "method": {"slab": "The slab was cut from the crystal at rev-vdW-DF2's lattice (a = 2.993 Å), and is 6.3 Å thick, with its lowest 50% of atoms held and Al and Ru outermost. In rev-vdW-DF2 its surface energy is 42% above that of the lowest face that was tried, (100), at chemical potentials midway between those of the film's equilibria with its two neighbouring solids.", "dft": "Plane-wave PAW DFT in our DFT code. Each adsorbed fragment and each step was calculated alone on a slab about 11 to 14 Å wide. Learned potentials proposed poses and paths, and rev-vdW-DF2 gave the structures and the adsorbates' harmonic vibrations. r²SCAN+rVV10, optB88-vdW and RPBE are single points on those. optB88-vdW is close kin to rev-vdW-DF2, so their agreement shows little. RPBE has no dispersion, and can leave a molecule unbound on those structures, which acts as a false barrier to its landing, so its kinetics means little for bulky precursors. r²SCAN+rVV10 would make this slab a magnet, so for states with a moment it ran without spin, and rev-vdW-DF2's change with spin was added. ", "network": "The steps were listed by rule: the loss of each ligand, the scissions of small fragments, chosen transfers of H and of ligands, and the ways to volatile products. A step outside that list may be faster. A metal complex or silane that any of our cycles doses is taken only in the pose in which it lands, even where a step makes it on the face. Some have a form that is lower by 0.2 to about 2 eV, so such a step can be far too slow. No step here joins C* to C2*, which can matter. The co-reactant by itself runs on all this cycle's steps, which depend on the precursor's ligands, so its own deposit, and whether growth counts as self-limited, can differ greatly between cycles on one face.", "rates": "Harmonic transition-state theory, on the adsorbates' own modes less a saddle's lowest, with those under 50 cm⁻¹ raised to that, and ideal gases with their full entropy. There's no tunnelling, and equivalent paths count once. Diffusion and a molecule's landing in its adsorbed state are assumed to have no barrier. An atom joins or leaves a solid, with no barrier, as a bare adatom. On a flat face a lone one usually lies well above the solid, so the last ligand may leave more easily at a real step or island. A metal atom can also do so with one of the face's O, as at a kink, and in a further run with one halogen. Either can give etching, which may or may not be real. Where DFT's layers of a compound film's own elements, or of Al or Zn, gather into islands, atoms also pass straight between those and the solids, which can speed etching as well as growth, though a step's values are a lone adatom's. Other atoms first have to leave theirs.", "simulation": "Our own mean-field rate equations, with 15 sites a nm² and nothing fitted to measurements, ran from the clean face for up to 100 cycles. Residues can go on building up for thousands, so even a growth that isn't marked as still changing may later fall, or stop. By-products never return, one with a metal, Si or B but no C or H leaves no faster than its vapour pressure in that functional allows (where it isn't also a reactant, and the calculated solids and 100 Pa of O2 can make it up; RPBE's is often many powers of ten above the others', and can give false etching), and the face keeps its structure. In a cycle, residues stay on top and block the face, and a solid that their chemical potentials favour is only noted. The precursor was also run by itself, on the steps that all its cycles on this face share, and once more with its metal's carbides, nitrides, oxides and phosphides free to grow and one atomic layer of the film within reach. Any carbon of its own can also become graphite, with no barrier, in a third such run, and in no other. In those three its own O, and its N except on a nitride, are crowded as its other fragments are. No other solid has a surface of its own, so the model can miss the growth of an oxide that ends a real window. The cycles ended sooner only where they repeated exactly, or were very slow to integrate. Any others are marked as still changing if their deposit varied by over 5% plus 0.005 atoms a nm² in the last 30, unless they swing. A swing's mean can depend on the time steps. The metal and each calculated compound of the film's two elements can grow, with no barrier to nucleation or to mixing, though a bare metal atom reaches a compound only through its pure solid, and one atomic layer of the earlier film can react in each cycle, or in the whole of a reactant's run by itself. Many windows rest on that depth. Bare foreign adatoms that are under 1e-20 a site name no solid, unless the face also holds islands of them, or bare carbon chains. A gas whose solids weren't calculated is assumed to have another halide's vapour pressure: RuCl3 takes RuI3's. In rev-vdW-DF2 at 300 °C, 37 pairs of one metal's like chlorides, bromides and iodides, of which at least one was under 100 Pa, differed by a mean 0.8 powers of ten (6% of the free energy of vaporisation), and Mo's and Rh's fluorides by up to 4.", "crowding": "A fragment's binding weakens as in DFT's layers of it, or of one with the same two or more atoms other than H, and steeply beyond the densest, which a small cell can make too sharp for a large ligand. Any other, and NH3, is raised by the layer's spreading pressure times its van der Waals footprint, and if it's volatile by at most its binding. Any attraction in DFT's layers is left out, unless single atoms gather into islands. A gas with a calculated vapour pressure counts as volatile above 1e-4 Pa, a sharp switch that can itself start or stop the growth. Only this cycle's own layers lend their curves, so another cycle on this face may crowd the same fragment differently. A molecule that may lie on top of the layer takes almost no room, so one that evaporates slowly can pile up past a layer. A metal complex's saddle is raised as its reactants are, and any other by the mean of its two sides. There are no hydrogen bonds between unlike species, so NH3 and H2O are hindered too much. In 5678 of our rev-vdW-DF2 calculations of a fragment or a saddle in a layer of another, made after this rule was chosen, the mean rise was 0.52 eV, and 0.80 eV by this rule, whose mean error was 0.50 eV (77% of the rises' mean size). 40% of those layers were of O, CO, Cl or F, and 75% on pure metals. A full layer can jam, since a step's products need their whole size in it, which can give a false lack of growth. Growth can be very sensitive to those sizes: making one residue 7% smaller cut one cycle's a hundredfold, and giving fragments that differ only in H their own sizes, in place of one, moved some onsets by over 200 K, in several functionals alike. The model also assumes that H crowds only H, that bare metal atoms crowd only each other, that a co-reactant's own O, N, halogen, Si, B, Al or Zn species crowd only each other (but for O beside a halide or oxide precursor), and that all the rest crowd each other. In DFT's layers those groups do crowd each other. The assumption stands in for a real layer's defects and for reactions on top of it, so the groups' amounts can add up to more than a real face holds. One further run has a single group."}, "checks_against_measurements": ["This model missed our pass mark against published processes (70% of each outcome right, and temperatures within 50 K, better than guessing their median and 75% in order). So did an earlier version, whose cases guided its changes. It ran at its own doses, on flat faces, and is fitted to no case, but wasn't built blind to any. Growth counted, self-limited or not, at any temperature that the paper tried, unless one foreign solid stayed favoured. The figures are rev-vdW-DF2's. Its new cases are too few for a pass. Of 6 processes that grew the metal, it grew it in 3, but all of those are just old cases with one more dose. In 6 that grew an oxide or a nitride, it grew no metal, but nothing else either. For 7 precursors, its temperatures of decomposition were a mean 219 K from the published ones (42% of the absolute temperature; +162 K with its sign), or 120 K (23%; +40 K) if their carbon can become graphite, against 85 K for guessing their median. Many of the published ones are only upper bounds, and one is disputed. On the old cases, which are no test of the changes, it grew the metal in 19 of the 24 that did (RPBE in 4, and rev-vdW-DF2 in 2 if every adsorbate crowds every other), and wrongly in 3 of the 11 that didn't. It was off by 78 K (16%; +58 K) in 18 lowest reported temperatures of growth, against 47 K for guessing, and by 267 K (50%; +255 K) in 8 of decomposition, or 126 K (24%; +37 K) with graphite, against 86 K. Temperatures outside 50 to 650 °C count as those ends, and without graphite 9 of the 15 precursors didn't decompose below 650 °C. Most of the processes that grew the metal burn the ligands of Ru, Rh or Ir, and none confirms the model's growth from a chloride, or of a silicide or an aluminide.", "The model also missed our pass mark on published processes for Co, Cu, Ni, Pt, W and four nitrides, with no silicide or aluminide among them. They were listed beforehand, but the model was then changed after runs on closely related cycles, and a few weren't calculated. In rev-vdW-DF2 it grew the metal in 13 of 15 that did (7 if every adsorbate crowds every other, and 4 in RPBE), though two of those were only a Cu precursor's own decomposition. The count stayed at 13 until more of nitrogen's steps were added, which made it 14, but that came after these results had been seen, so the gain is no test. It grew the metal in just 2 of 12 more that had been set aside as poorer tests. It grew a conducting nitride in 2 of 10 that did, and only from 450 °C. Of 28 that gave an oxide, another nitride or nothing, it wrongly grew the conductor in 11 (4 with that crowding), and nothing in 14. With O₂ or O₃ as the only co-reactant, all 12 processes of Co, Cu, Ni and W really gave oxides, but it gave the metal in 7. It was off by a mean 122 K (23% of the absolute temperature; +89 K with its sign) in 11 lowest reported temperatures of growth, most of all on the nitrides, against 79 K for guessing their median. In 11 temperatures of decomposition, many only bounds and none on Cu or Ni, it was off by 264 K (51%; +264 K), or 135 K (26%; +84 K) with graphite, against 66 K. Those figures count as 650 °C the 2 that didn't grow below that, and the 7 that didn't decompose (1 with graphite).", "Against the tabulated enthalpies of 26 whole reactions of 12 precursors (halides, carbonyls and RuO₄), for each molecule of precursor, the mean absolute error was 1.57 eV (47% of the mean size) in rev-vdW-DF2, 1.59 (47%) in r²SCAN+rVV10, 1.94 (57%) in optB88-vdW and 1.76 (52%) in RPBE. Every one was too far uphill in every method, so the methods' spread doesn't show this error. VASP repeated three of them in all but RPBE, and was a further 0.05 to 0.36 eV uphill (2% to 13% of the error). In rev-vdW-DF2, 93 differences between them of over 0.3 eV (5.1 on average) were 15% off, and 95% had the right sign. So rev-vdW-DF2 missed our pass mark (0.5 eV and 15%). For 3 that burn two precursors' ligands, the mean absolute error was 5.53 eV (8.9% of the mean size) in rev-vdW-DF2, 4.46 (7.1%) in r²SCAN+rVV10, 5.67 (9.1%) in optB88-vdW and 4.88 (7.8%) in RPBE. So rev-vdW-DF2 missed our pass mark (the same).", "Against 15 barriers of small molecules on Ru, Rh, Ir and NiAl, derived from measurements (three are those of functionals that match molecular beams, one of them RPBE), the mean absolute error was 0.41 eV (46% of the mean size) in rev-vdW-DF2, 0.50 (55%) in r²SCAN+rVV10, 0.35 (39%) in optB88-vdW and 0.16 (18%) in RPBE. On average rev-vdW-DF2 put the 7 from the gas 0.56 eV (77%) too low, the 5 splittings on the surface 0.29 eV (31%) too low and the 3 recombinations 0.28 eV (22%) too high. In rev-vdW-DF2, 29 differences between them of over 0.2 eV (0.87 on average) were 58% off, and 86% had the right sign. So rev-vdW-DF2 missed our pass mark (0.2 eV and 25%, with differences under 50% off and 85% right in sign). RPBE met it. Trends between faces are barely tested. No measured case had a halogen, a precursor or a large ligand, or was on Mo or a silicide.", "Against 9 binding energies of H, O and small molecules on Ru, Rh and Ir, derived from measurements, the mean absolute error was 0.33 eV (29% of the mean size) in rev-vdW-DF2, 0.49 (43%) in r²SCAN+rVV10, 0.33 (29%) in optB88-vdW and 0.29 (25%) in RPBE. In rev-vdW-DF2, all of them were too strong. RPBE's error is mostly that of NH₃ and two alkanes, which it binds too weakly or not at all. In rev-vdW-DF2, 7 differences between them of over 0.2 eV (0.61 on average) were 25% off, and 100% had the right sign. So rev-vdW-DF2 missed our pass mark (0.2 eV and 25%, with differences under 50% off and 85% right in sign). Trends between faces are barely tested. No measured case had a halogen, a precursor or a large ligand, or was on Mo or a compound."], "this_network": {"fragments": 66, "steps": {"with a saddle": 95, "with no saddle on their lowest proposed path": 4, "with an estimated top": 3, "dropped, since a fragment of theirs falls apart by itself": 2}, "layers": 15}, "how_steps_are_given": "Each functional's list is the reaction energy and the barrier (electronic, in eV), and log10 of the rate constant per second at 200, 300 and 400 °C. All are for the bare face, and count from reactants that lie apart, so crowding changes them. A rate is the constant times each reactant's coverage, and a landing's is for one site at its dose's pressure. The bonds and the prefactor are rev-vdW-DF2's, and the prefactor goes with the electronic barrier at 300 °C. The lists of fastest steps rank only scissions, chosen transfers and desorption, and not additions or most other reverse steps, which may be faster.", "cycle": {"simulation": "rev-vdW-DF2's at 275 °C", "outcome": "self-limited growth, with solid Al2O3 favoured; a dose converts or removes nearly all of the main solid within reach, so the amounts may depend on that assumed depth", "its mean cycle's balance for each Ru atom, to two figures, without traces but with side reactions, which an endless supply of gas can make huge": "1.8 Al(CH3)2Cl(g) + RuO4(g) + 0.73 H2(g) → 0.23 RuAl2(s) + 0.5 RuAl(s) + 0.27 Ru(s) + 0.67 Al(CH3)Cl2(g) + 0.15 AlCl3(g) + 0.17 C2H4(g) + 0.83 C2H2(g) + 0.62 CO(g) + 0.066 CH3(g) + 0.22 CH4(g) + 3.4 H2O(g)", "doubt": "For its gases to leave at 275 °C, the model's crowding has to weaken their binding: C2H2's by at least 1.2 eV. On a real face they may stay, or react in another way.", "route": "One closed route along that cycle's net flows, for one unit of RuAl. Others run beside it, so its net reaction needn't be the balance.", "net": {"reaction": "2 Al(CH3)2Cl(g) + RuO4(g) + H2(g) → RuAl(s) + Al(CH3)Cl2(g) + 3/2 C2H2(g) + 4 H2O(g)", "electronic energy, and free energy at 200, 300 and 400 °C with each gas at 1 bar, in eV": {"rev-vdW-DF2": [-2.73, -4.15, -4.48, -4.8], "r²SCAN+rVV10": [-3.22, -4.63, -4.96, -5.29], "optB88-vdW": [-2.38, -3.8, -4.12, -4.45], "RPBE": [-2.37, -3.78, -4.11, -4.43]}, "agreement": "The functionals agree on the sign at 300 °C, where they differ by up to 0.85 eV, or 19% of its mean size.", "by_other_methods": {"about": "Enthalpy at 298 K, partly from measurement. The gases and the solid's free atoms are in each method, in Gaussians, with rev-vdW-DF2's vibrations. The atoms condense by their elements' measured enthalpies of sublimation (CRC Handbook, 2000), and a compound forms from its elements in rev-vdW-DF2. It has no spin–orbit coupling, whose lowering of a heavy atom would put deposition further downhill. No rate or simulation uses it. Against the tabulated enthalpies of 12 reductions of gaseous halides and oxides by H₂, the mean absolute error was 0.46 eV (20% of the mean size) in ωB97M-V, 0.55 (23%) in ωB97M(2) and 0.35 (15%) in CCSD(T). So ωB97M-V missed our pass mark (0.5 eV and 15%). On the 26 reactions by which the slabs' methods were checked, the mean absolute error was 0.72 eV (21% of the mean size) in ωB97M-V, 0.85 (25%) in ωB97M(2) and 0.32 (9.4%) in CCSD(T). On the 3 that burn ligands, the mean absolute error was 1.68 eV (2.7% of the mean size) in ωB97M-V, 1.68 (2.7%) in ωB97M(2) and 0.32 (2.1%) in CCSD(T) (on the 1 that gave a value). No scored case had Rh or Ir.", "enthalpy_at_25_°C_eV": {"CCSD(T)": -4.9, "ωB97M-V": -6.31, "ωB97M(2)": -4.0}}}, "doses": [{"dose": "RuO4", "sum": "RuO4(g) → Ru(s) + 4 O*", "steps": [{"step": "RuO4(g) → RuO4*", "rev-vdW-DF2": [-6.36, 0.0, 3.8, 3.8, 3.7], "r²SCAN+rVV10": [-7.05, 0.0, 3.8, 3.8, 3.7], "optB88-vdW": [-6.66, 0.0, 3.8, 3.8, 3.7], "RPBE": [-4.11, 0.0, 3.8, 3.8, 3.7]}, {"step": "RuO4* → RuO3* + O*, with no saddle by assumption", "note": "Many starts of RuO4* fell apart as they relaxed on the learned potential PET-MAD, so the simulation lets it split and rejoin with no saddle, beside any path that has one. DFT didn't test that.", "reaction_energy_eV": {"rev-vdW-DF2": -0.13, "r²SCAN+rVV10": -0.18, "optB88-vdW": 0.01, "RPBE": -0.53}}, {"step": "RuO3* → RuO2* + O*", "note": "Its lowest proposed path had no saddle. Any further barrier is the height of a pose on that path over the lowest one.", "rev-vdW-DF2": [-0.71, 8.4, 9.1, 9.6], "r²SCAN+rVV10": [-0.92, 0.09, 11.4, 11.5, 11.6], "optB88-vdW": [-0.73, 0.35, 8.6, 9.2, 9.7], "RPBE": [-0.35, 0.61, 5.9, 7.0, 7.7], "log10_prefactor": 12.3}, {"step": "RuO2* → RuO* + O*", "rev-vdW-DF2": [-0.22, 0.32, 9.8, 10.4, 10.8], "r²SCAN+rVV10": [-0.18, 0.42, 8.8, 9.5, 10.1], "optB88-vdW": [-0.14, 0.3, 9.9, 10.5, 10.9], "RPBE": [-0.54, 0.14, 11.7, 12.0, 12.2], "bonds_at_the_saddle": "Ru–O 3.00 Å", "log10_prefactor": 13.2}, {"step": "RuO* → Ru(s) + O*, as at a kink, with no saddle by assumption", "reaction_energy_eV": {"rev-vdW-DF2": -2.07, "r²SCAN+rVV10": -2.3, "optB88-vdW": -2.05, "RPBE": -1.58}}]}, {"dose": "Al(CH3)2Cl", "sum": "2 Al(CH3)2Cl(g) + O* → Al(CH3)Cl2(g) + AlO* + 3/2 C2H2(g) + 3 H2(g)", "steps": [{"step": "Al(CH3)2Cl(g) → Al(CH3)2Cl*", "times": "2", "rev-vdW-DF2": [-1.94, 0.0, 4.7, 4.9, 4.8], "r²SCAN+rVV10": [-2.24, 0.0, 4.0, 4.8, 4.8], "optB88-vdW": [-1.89, 0.0, 4.5, 4.9, 4.8], "RPBE": [-0.85, 0.0, 4.9, 4.9, 4.8]}, {"step": "Al(CH3)2Cl* → Al(CH3)2* + Cl*", "times": "2", "note": "Its lowest proposed path had no saddle. Any further barrier is the height of a pose on that path over the lowest one.", "rev-vdW-DF2": [-0.09, 0.0, 13.0, 12.9, 12.8], "r²SCAN+rVV10": [-0.1, 0.0, 13.0, 13.1, 13.1], "optB88-vdW": [-0.02, 0.01, 12.5, 12.4, 12.4], "RPBE": [-0.02, 0.15, 11.0, 11.2, 11.4], "log10_prefactor": 12.9}, {"step": "Al(CH3)2* → Al(CH3)* + CH3*", "times": "2", "note": "Its lowest proposed path had no saddle. Any further barrier is the height of a pose on that path over the lowest one.", "rev-vdW-DF2": [-0.22, 0.0, 12.2, 12.2, 12.2], "r²SCAN+rVV10": [-0.26, 0.0, 12.2, 12.2, 12.2], "optB88-vdW": [-0.15, 0.0, 12.2, 12.2, 12.2], "RPBE": [-0.13, 0.0, 12.2, 12.2, 12.2], "log10_prefactor": 12.2}, {"step": "Al(CH3)* → Al* + CH3*", "rev-vdW-DF2": [0.32, 0.88, 2.7, 4.2, 5.3], "r²SCAN+rVV10": [0.33, 0.97, 1.7, 3.4, 4.7], "optB88-vdW": [0.43, 0.94, 2.0, 3.7, 4.9], "RPBE": [0.76, 1.21, -0.9, 1.3, 2.9], "bonds_at_the_saddle": "Al–C 2.45 Å", "log10_prefactor": 12.0}, {"step": "Al(CH3)* + Cl* → Al(CH3)Cl*", "rev-vdW-DF2": [0.1, 0.18, 10.5, 10.9, 11.1], "r²SCAN+rVV10": [0.11, 0.2, 10.2, 10.6, 10.9], "optB88-vdW": [0.05, 0.14, 10.9, 11.2, 11.4], "RPBE": [-0.01, 0.11, 11.3, 11.5, 11.6], "bonds_at_the_saddle": "Al–Cl 2.59 Å", "log10_prefactor": 12.4}, {"step": "Al(CH3)Cl* + Cl* → Al(CH3)Cl2*", "rev-vdW-DF2": [0.02, 0.14, 10.7, 10.9, 11.1], "r²SCAN+rVV10": [0.03, 0.1, 11.2, 11.3, 11.4], "optB88-vdW": [-0.05, 0.1, 11.2, 11.3, 11.4], "RPBE": [-0.02, 0.22, 9.9, 10.3, 10.6], "bonds_at_the_saddle": "Al–Cl 2.36 Å", "log10_prefactor": 12.2}, {"step": "Al(CH3)Cl2* → Al(CH3)Cl2(g)", "rev-vdW-DF2": [2.13, 2.13, -4.7, -1.0, 1.7], "r²SCAN+rVV10": [2.42, 2.42, -7.8, -3.5, -0.5], "optB88-vdW": [2.11, 2.11, -4.5, -0.8, 1.8], "RPBE": [1.07, 1.07, 6.6, 8.4, 9.6], "log10_prefactor": 17.8}, {"step": "CH3* → CH2* + H*", "times": "3", "rev-vdW-DF2": [-0.27, 0.3, 10.8, 11.2, 11.5], "r²SCAN+rVV10": [-0.37, 0.31, 10.6, 11.1, 11.4], "optB88-vdW": [-0.24, 0.33, 10.4, 10.9, 11.2], "RPBE": [-0.24, 0.32, 10.6, 11.1, 11.4], "bonds_at_the_saddle": "C–H 1.59 Å", "log10_prefactor": 13.8}, {"step": "CH2* → CH* + H*", "times": "3", "rev-vdW-DF2": [-0.67, 0.2, 11.9, 12.1, 12.3], "r²SCAN+rVV10": [-0.82, 0.18, 12.1, 12.3, 12.4], "optB88-vdW": [-0.6, 0.26, 11.2, 11.5, 11.8], "RPBE": [-0.61, 0.24, 11.5, 11.7, 12.0], "bonds_at_the_saddle": "C–H 1.40 Å", "log10_prefactor": 13.9}, {"step": "2 CH* → C2H2*", "times": "3/2", "rev-vdW-DF2": [0.08, 1.38, -2.6, 0.0, 1.8], "r²SCAN+rVV10": [0.22, 1.51, -4.0, -1.2, 0.8], "optB88-vdW": [0.03, 1.34, -2.1, 0.4, 2.2], "RPBE": [0.1, 1.41, -2.9, -0.3, 1.6], "bonds_at_the_saddle": "C–C 2.08 Å", "log10_prefactor": 12.1}, {"step": "C2H2* → C2H2(g)", "times": "3/2", "rev-vdW-DF2": [3.19, 3.19, -16.3, -10.5, -6.4], "r²SCAN+rVV10": [3.51, 3.51, -19.8, -13.3, -8.8], "optB88-vdW": [3.03, 3.03, -14.6, -9.1, -5.2], "RPBE": [2.44, 2.44, -8.3, -3.9, -0.8], "log10_prefactor": 17.6}, {"step": "Al* + O* → AlO*", "rev-vdW-DF2": [0.08, 0.31, 9.9, 10.5, 10.9], "r²SCAN+rVV10": [0.25, 0.46, 8.3, 9.2, 9.8], "optB88-vdW": [0.03, 0.27, 10.3, 10.8, 11.2], "RPBE": [0.06, 0.29, 10.1, 10.6, 11.0], "bonds_at_the_saddle": "Al–O 2.56 Å", "log10_prefactor": 13.2}, {"step": "2 H* → H2*, with no saddle by assumption", "times": "3", "note": "Many starts of H2* fell apart as they relaxed on the learned potential PET-MAD, so the simulation lets it split and rejoin with no saddle, beside any path that has one. DFT didn't test that.", "reaction_energy_eV": {"rev-vdW-DF2": 0.52, "r²SCAN+rVV10": 0.66, "optB88-vdW": 0.5, "RPBE": 0.49}}, {"step": "H2* → H2(g)", "times": "3", "rev-vdW-DF2": [0.78, 0.78, 6.4, 7.8, 8.7], "r²SCAN+rVV10": [0.94, 0.94, 4.7, 6.4, 7.5], "optB88-vdW": [0.69, 0.69, 7.4, 8.6, 9.4], "RPBE": [0.56, 0.56, 8.7, 9.7, 10.4], "log10_prefactor": 14.7}]}, {"dose": "H2", "sum": "Ru(s) + AlO* + 4 H2(g) + 3 O* → RuAl(s) + 4 H2O(g)", "steps": [{"step": "H2(g) → H2*", "times": "4", "rev-vdW-DF2": [-0.78, 0.0, 5.8, 5.7, 5.7], "r²SCAN+rVV10": [-0.94, 0.0, 5.8, 5.7, 5.7], "optB88-vdW": [-0.69, 0.0, 5.8, 5.7, 5.7], "RPBE": [-0.56, 0.0, 5.8, 5.7, 5.7]}, {"step": "AlO* → Al* + O*", "rev-vdW-DF2": [-0.08, 0.24, 10.4, 10.8, 11.1], "r²SCAN+rVV10": [-0.25, 0.21, 10.7, 11.1, 11.3], "optB88-vdW": [-0.03, 0.24, 10.3, 10.8, 11.1], "RPBE": [-0.06, 0.23, 10.5, 10.9, 11.2], "bonds_at_the_saddle": "Al–O 2.56 Å", "log10_prefactor": 12.9}, {"step": "H2* → 2 H*, with no saddle by assumption", "times": "4", "note": "Many starts of H2* fell apart as they relaxed on the learned potential PET-MAD, so the simulation lets it split and rejoin with no saddle, beside any path that has one. DFT didn't test that.", "reaction_energy_eV": {"rev-vdW-DF2": -0.52, "r²SCAN+rVV10": -0.66, "optB88-vdW": -0.5, "RPBE": -0.49}}, {"step": "Ru(s) + Al* → RuAl(s)", "reaction_energy_eV": {"rev-vdW-DF2": -0.38, "r²SCAN+rVV10": -0.54, "optB88-vdW": -0.37, "RPBE": -0.63}}, {"step": "H* + O* → OH*", "times": "8", "rev-vdW-DF2": [0.62, 1.42, -1.4, 1.2, 3.0], "r²SCAN+rVV10": [0.8, 1.7, -4.4, -1.3, 0.9], "optB88-vdW": [0.59, 1.41, -1.3, 1.3, 3.1], "RPBE": [0.53, 1.4, -1.2, 1.4, 3.2], "bonds_at_the_saddle": "O–H 1.39 Å", "log10_prefactor": 13.7}, {"step": "2 OH* → H2O* + O*", "times": "4", "rev-vdW-DF2": [0.3, 0.6, 6.7, 7.7, 8.3], "r²SCAN+rVV10": [0.21, 0.52, 7.6, 8.4, 8.9], "optB88-vdW": [0.34, 0.64, 6.4, 7.4, 8.1], "RPBE": [0.1, 0.58, 7.0, 7.9, 8.5], "bonds_at_the_saddle": "O–H 1.19 Å, H–O 1.27 Å", "log10_prefactor": 13.0}, {"step": "H2O* → H2O(g)", "times": "4", "rev-vdW-DF2": [0.54, 0.54, 9.8, 10.6, 11.1], "r²SCAN+rVV10": [0.66, 0.66, 8.5, 9.5, 10.2], "optB88-vdW": [0.53, 0.53, 9.8, 10.6, 11.1], "RPBE": [0.18, 0.18, 13.0, 13.1, 13.1], "log10_prefactor": 15.3}]}]}, "competing_reactions": {"fastest_steps_of_each_reactant_and_ligand": {"RuO4*": [{"step": "RuO4* → RuO3* + O*, with no saddle by assumption", "values": "as above"}, {"step": "RuO4* → RuO3* + O*", "note": "In DFT further bonds parted beyond its top.", "rev-vdW-DF2": [-0.13, 0.34, 10.1, 10.7, 11.2], "r²SCAN+rVV10": [-0.18, 0.35, 9.9, 10.6, 11.0], "optB88-vdW": [0.01, 0.3, 10.4, 11.0, 11.4], "RPBE": [-0.53, 0.25, 11.0, 11.4, 11.8], "bonds_at_the_saddle": "Ru–O 2.59 Å", "log10_prefactor": 13.7}, {"step": "RuO4* → RuO4(g)", "rev-vdW-DF2": [6.36, 6.36, -49.8, -38.1, -29.9], "r²SCAN+rVV10": [7.05, 7.05, -57.2, -44.2, -35.1], "optB88-vdW": [6.66, 6.66, -53.0, -40.7, -32.1], "RPBE": [4.11, 4.11, -25.9, -18.3, -13.1], "log10_prefactor": 17.8}], "Al(CH3)2Cl*": [{"step": "Al(CH3)2Cl* → Al(CH3)2* + Cl*", "values": "as above"}, {"step": "Al(CH3)2Cl* → Al(CH3)Cl* + CH3*", "rev-vdW-DF2": [-0.22, 0.09, 11.9, 12.0, 12.1], "r²SCAN+rVV10": [-0.26, 0.11, 11.6, 11.8, 11.9], "optB88-vdW": [-0.12, 0.11, 11.6, 11.8, 11.9], "RPBE": [-0.16, 0.12, 11.5, 11.7, 11.8], "bonds_at_the_saddle": "Al–C 2.32 Å", "log10_prefactor": 12.8}, {"step": "Al(CH3)2Cl* → Al(CH3)2Cl(g)", "rev-vdW-DF2": [1.94, 1.94, -2.1, 1.4, 3.7], "r²SCAN+rVV10": [2.24, 2.24, -5.3, -1.3, 1.5], "optB88-vdW": [1.89, 1.89, -1.6, 1.8, 4.1], "RPBE": [0.85, 0.85, 9.5, 10.9, 11.9], "log10_prefactor": 18.4}], "H2*": [{"step": "H2* → 2 H*", "rev-vdW-DF2": [-0.52, 0.02, 13.0, 13.1, 13.1], "r²SCAN+rVV10": [-0.66, 0.01, 13.0, 13.1, 13.1], "optB88-vdW": [-0.5, 0.03, 13.0, 13.1, 13.1], "RPBE": [-0.49, 0.02, 13.0, 13.1, 13.1], "bonds_at_the_saddle": "H–H 1.18 Å", "log10_prefactor": 13.2}, {"step": "H2* → H2(g)", "values": "as above"}, {"step": "H2* + O* → OH* + H*", "note": "Its top is the highest of several saddles.", "rev-vdW-DF2": [0.1, -1.2, 1.3, 3.0], "r²SCAN+rVV10": [0.14, 1.59, -3.5, -0.6, 1.4], "optB88-vdW": [0.09, 1.35, -1.0, 1.4, 3.1], "RPBE": [0.04, -1.2, 1.2, 2.9], "bonds_at_the_saddle": "H–H 1.11 Å, H–O 1.28 Å", "log10_prefactor": 13.3}], "CH3*": [{"step": "CH3* → CH2* + H*", "values": "as above"}, {"step": "CH3* → CH3(g)", "rev-vdW-DF2": [2.2, 2.2, -6.2, -2.2, 0.5], "r²SCAN+rVV10": [2.17, 2.17, -5.8, -1.9, 0.8], "optB88-vdW": [2.08, 2.08, -4.8, -1.1, 1.5], "RPBE": [1.58, 1.58, 0.4, 3.2, 5.2], "log10_prefactor": 17.1}]}, "the_precursor_alone": {"about": "One dose and purge of the precursor on the clean face at 400 °C, in rev-vdW-DF2's simulation.", "gases_given_off_less_taken_up_per_nm2": {"RuO4(g)": -5.4, "RuO3(g)": 0.018}, "left_on_each_nm2": {"O*": 16, "AlO*": 5.5, "Al*": 0.14}, "one_of_its_routes": "RuO4(g) → Ru(s) + 4 O*", "steps": [{"step": "RuO4(g) → RuO4*", "values": "as above"}, {"step": "RuO4* → RuO3* + O*, with no saddle by assumption", "values": "as above"}, {"step": "RuO3* → RuO2* + O*", "values": "as above"}, {"step": "RuO2* → RuO* + O*", "values": "as above"}, {"step": "RuO* → Ru(s) + O*, as at a kink, with no saddle by assumption", "values": "as above"}]}, "by_thermodynamics": {"about": "Each reactant's most favourable overall reaction by itself or with the film, whatever its rate, among the calculated solids and this network's gases, by rev-vdW-DF2's free energy at 300 °C.", "RuO4": {"reaction": "8/3 RuAl(s) + RuO4(g) → 4/3 Al2O3(s) + 11/3 Ru(s)", "electronic energy, and free energy at 200, 300 and 400 °C with each gas at 1 bar, in eV": {"rev-vdW-DF2": [-14.75, -13.43, -13.17, -12.92], "r²SCAN+rVV10": [-15.98, -14.67, -14.41, -14.16], "optB88-vdW": [-15.32, -14.0, -13.75, -13.49], "RPBE": [-11.59, -10.28, -10.02, -9.76]}, "agreement": "The functionals agree on the sign at 300 °C, where they differ by up to 4.39 eV, or 34% of its mean size."}, "Al(CH3)2Cl": {"reaction": "4/3 RuAl(s) + Al(CH3)2Cl(g) → 2/3 Ru2Al3(s) + 1/3 AlCl3(s) + 1/2 C(s) + 3/2 CH4(g)", "electronic energy, and free energy at 200, 300 and 400 °C with each gas at 1 bar, in eV": {"rev-vdW-DF2": [-1.63, -1.45, -1.41, -1.38], "r²SCAN+rVV10": [-1.81, -1.62, -1.59, -1.55], "optB88-vdW": [-1.58, -1.39, -1.36, -1.32], "RPBE": [-1.16, -0.98, -0.95, -0.91]}, "agreement": "The functionals agree on the sign at 300 °C, where they differ by up to 0.64 eV, or 48% of its mean size."}, "H2": "none"}, "decomposition_in_the_gas": {"method": "Single points in Gaussian bases in our DFT code, on PBE0-D3(BJ) structures, for the single steps that a search with the learned potential OrbMol-v2 found likeliest. Saddles have transition-state theory's rates, and bonds that break without one a ceiling, from rejoining at every collision. The rates are for 10 Pa of the vapour in 100 Pa of N2, and are forward ones alone, so less is lost where the products rejoin. Surfaces, chains and routes of several steps aren't counted, and can be far faster. Against 5 measured rates of silanes' and aluminium alkyls' eliminations at high pressure, the rates were off by a mean factor of 18.1 in ωB97M-V, 19.8 in PBE0-D3(BJ) and 86.0 in r²SCAN-D4. As free-energy barriers, in ωB97M-V, 8 differences between them of over 0.2 eV (0.68 on average) were 29% off, and 100% had the right sign. So ωB97M-V missed our pass mark (tenfold, with differences under 50% off and 85% right in sign). No transition metal's rate was checked, nor the slowing at low pressure. These rates aren't in the simulation.", "RuO4": {"fastest_at_400_°C": "RuO4 → RuO3 + O", "doubts": ["Some of these results are doubtful; see the notes after them."], "log10 of a ceiling on the calculated channels' forward rate per second at 200, 300 and 400 °C": {"ωB97M-V": [-20.2, -14.3, -10.3], "PBE0-D3(BJ)": [-25.2, -18.4, -13.7], "r²SCAN-D4": [-33.4, -25.1, -19.3], "ωB97M(2)": [-27.5, -20.3, -15.3], "CCSD(T)": [-25.0, -18.2, -13.6]}, "notes_on_the_results": {"doubts": ["The total lacks RuO4 → RuO2 + O2, which has no rate but may be faster."]}}, "Al(CH3)2Cl": {"fastest_at_400_°C": "Al(CH3)2Cl → Al(CH3)Cl + CH3", "doubts": ["Some of these results are doubtful; see the notes after them."], "log10 of a ceiling on the calculated channels' forward rate per second at 200, 300 and 400 °C": {"ωB97M-V": [-21.8, -14.8, -9.9], "PBE0-D3(BJ)": [-19.4, -12.7, -8.2], "r²SCAN-D4": [-18.0, -11.5, -7.2], "ωB97M(2)": [-21.3, -14.4, -9.6], "CCSD(T)": [-20.6, -13.8, -9.1]}, "notes_on_the_results": {"doubts": ["The splitting of Al2(CH3)4Cl2 isn't counted as decomposition. In ωB97M-V, 0.942% of the formula units in 10 Pa are single Al(CH3)2Cl at 100 °C, and 100% at 400 °C. The total lacks their reactions with each other, and the oligomers' own channels."]}}, "H2": {"fastest_at_400_°C": "H2 → 2 H", "log10 of a ceiling on the calculated channels' forward rate per second at 200, 300 and 400 °C": {"ωB97M-V": [-39.8, -31.6, -25.8], "PBE0-D3(BJ)": [-38.0, -30.1, -24.5], "r²SCAN-D4": [-39.4, -31.3, -25.6], "ωB97M(2)": [-39.8, -31.6, -25.8], "CCSD(T)": [-40.2, -31.9, -26.1]}}}}, "simulated_growth": {"about": "Simulated every 25 °C. Growth is the metal's atoms a nm² in the last cycle, and counts from 0.15. It's unlimited, as in chemical vapour deposition, if it's over 30 or if a dose of the precursor by itself still deposits over a quarter as much after 200 to 1,900 s of it, on the shared steps, which lack any traps or routes that this cycle's add. That deposit may then still be changing, by tenfold or more. What one reactant deposits otherwise is named at about that share, and etching is a net loss of the metal. Such rates assume an endless supply of gas. Self-limited growth needn't be saturated, since the cycle may clear the residues that stop a reactant by itself. A window is where growth is self-limited, the metal's share of the deposit is within 9 at.% of the film's, the precursor doesn't go on depositing with its residues, and no foreign solid is named. One is named only if it's favoured at the end of every dose (in unlimited growth, of the precursor's), among the elements and the incomplete set of compounds, nearly all binary, that were calculated. The face also has to hold over one atom a nm² of each of its foreign elements, even if only in whole ligands, so a solid may be favoured within a window too. Of several, the one that gains most for each of its atoms is named, though another may be more stable. Where the cycles swing, and no solid passes that test in all of them, one that passes it in over half of them is named. All four functionals put every checked deposition from a halide, a carbonyl or RuO4 too far uphill, by about half of its enthalpy's mean size, so a lack of growth, or etching, may be false even where they agree.", "doubt": "RuO3 leaves as fast as its vapour pressure in the model allows at 425 to 450 °C in rev-vdW-DF2; 625 to 650 °C in r²SCAN+rVV10; 450 to 475 and 525 °C in optB88-vdW. That rate is an upper bound, and the pressure can be several powers of ten off, so any etching, onset or end of growth there is unsure. At 275, 400 and 500 °C in rev-vdW-DF2; 300 to 325 °C in r²SCAN+rVV10; 600 °C in optB88-vdW the cycles don't settle, but swing, and their mean is given. Such swings need the model's uniform layer, and may not be real. In rev-vdW-DF2 at 275 to 400 °C a dose converts or removes nearly all of the main solid in the one layer within reach, so with a deeper reach it might go on. Near or below the simulated amounts of O*, DFT's layers rebuild the face or react, so their saturation is unsure, and a real face may go on reacting.", "rev-vdW-DF2": {"outcomes": {"50 to 125 °C": "no growth of RuAl, with solid Al2O3 favoured", "150 to 250 °C": "self-limited growth, off the film's composition, with solid Al2O3 favoured", "275 °C": "self-limited growth, with solid Al2O3 favoured; a dose converts or removes nearly all of the main solid within reach, so the amounts may depend on that assumed depth", "300 to 375 °C": "self-limited growth, off the film's composition; a dose converts or removes nearly all of the main solid within reach, so the amounts may depend on that assumed depth", "400 to 475 °C": "self-limited growth, with solid Al2O3 favoured; a dose converts or removes nearly all of the main solid within reach, so the amounts may depend on that assumed depth", "500 to 550 °C": "self-limited growth; a dose converts or removes nearly all of the main solid within reach, so the amounts may depend on that assumed depth", "575 to 650 °C": "self-limited growth, off the film's composition; a dose converts or removes nearly all of the main solid within reach, so the amounts may depend on that assumed depth"}, "°C": [100, 150, 200, 250, 300, 350, 400], "Ru in a cycle": [0, 0.58, 1.4, 1.4, 5.5, 5.5, 3.6], "Al in a cycle": [0, 0, 0.072, 0.19, 11, 11, 4.4], "Ru from the precursor alone": [0, 0, 0.016, 0, 0, 0, 0], "still_changing_in_the_last_cycle": "200 °C", "where_the_layer_swings_from_cycle_to_cycle_so_that_the_last_ones'_mean_is_given": "250 to 275 and 400 to 650 °C", "at_125_°C_where_the_cycles_give_no_growth": {"left_on_each_nm2": {"H*": 5.7, "AlO*": 5.5, "RuO4*": 4.8, "O*": 0.72}, "most_limiting_step": "RuO4* + H* → RuO3(OH)*, in the dose and purge of H2. Its barrier on the bare face is 1.57 eV. Made ten times faster both ways, it raises the growth a few cycles later from 0.01 to 0.042, the most of 9 tried that pile up no residue. Over the last 20 of 200 more cycles the mean growth is 0.042 with that haste, and 0.01 without."}}, "r²SCAN+rVV10": {"outcomes": {"50 to 175 °C": "no growth of RuAl, with solid Al2O3 favoured", "200 to 250 °C": "self-limited growth, off the film's composition, with solid Al2O3 favoured", "275 °C": "self-limited growth, off the film's composition, with solid Al2O3 favoured; a dose converts or removes nearly all of the main solid within reach, so the amounts may depend on that assumed depth", "300 °C": "self-limited growth, with solid Al2O3 favoured; a dose converts or removes nearly all of the main solid within reach, so the amounts may depend on that assumed depth", "325 °C": "self-limited growth, off the film's composition; a dose converts or removes nearly all of the main solid within reach, so the amounts may depend on that assumed depth", "350 to 375 °C": "self-limited growth, off the film's composition", "400 to 450 °C": "self-limited growth, off the film's composition; a dose converts or removes nearly all of the main solid within reach, so the amounts may depend on that assumed depth", "475 °C": "self-limited growth, with solid Al2O3 favoured; a dose converts or removes nearly all of the main solid within reach, so the amounts may depend on that assumed depth", "500 to 525 °C": "self-limited growth; a dose converts or removes nearly all of the main solid within reach, so the amounts may depend on that assumed depth", "550 to 650 °C": "self-limited growth, off the film's composition; a dose converts or removes nearly all of the main solid within reach, so the amounts may depend on that assumed depth"}, "°C": [100, 150, 200, 250, 300, 350, 400], "Ru in a cycle": [0, 0, 0.32, 2.0, 3.9, 5.1, 5.4], "Al in a cycle": [0, 0, 0.021, 0.41, 4.1, 10, 11], "Ru from the precursor alone": [0, 0, 0, 0, 0, 0, 0], "still_changing_in_the_last_cycle": "200 °C", "where_the_layer_swings_from_cycle_to_cycle_so_that_the_last_ones'_mean_is_given": "275 to 325 and 475 to 600 °C", "at_175_°C_where_the_cycles_give_no_growth": {"left_on_each_nm2": {"O*": 16, "H*": 7.9, "AlH2(CH3)*": 3.0, "AlO*": 2.6}, "most_limiting_step": "H* + O* → OH*, in the dose and purge of H2. Its barrier on the bare face is 1.70 eV. Made ten times faster both ways, it raises the growth a few cycles later from 0.055 to 0.56, the most of 13 tried that pile up no residue. Over the last 20 of 200 more cycles the mean growth is 0.58 with that haste, and 0.069 without."}}, "optB88-vdW": {"outcomes": {"50 to 175 °C": "no growth of RuAl, with solid Al2O3 favoured", "200 to 400 °C": "self-limited growth, off the film's composition, with solid Al2O3 favoured", "425 to 450 °C": "self-limited growth, with solid Al2O3 favoured; a dose converts or removes nearly all of the main solid within reach, so the amounts may depend on that assumed depth", "475 to 525 °C": "self-limited growth, off the film's composition, with solid Al2O3 favoured", "550 to 575 °C": "self-limited growth, with solid Al2O3 favoured; a dose converts or removes nearly all of the main solid within reach, so the amounts may depend on that assumed depth", "625 to 650 °C": "self-limited growth, off the film's composition; a dose converts or removes nearly all of the main solid within reach, so the amounts may depend on that assumed depth"}, "°C": [100, 150, 200, 250, 300, 350, 400], "Ru in a cycle": [0, 0.074, 0.22, 0.69, 1.1, 1.3, 1.8], "Al in a cycle": [0, 0, 0, 0, 0.023, 0.11, 0.42], "Ru from the precursor alone": [0, 0, 0, 0, 0, 0, 0], "where_the_layer_swings_from_cycle_to_cycle_so_that_the_last_ones'_mean_is_given": "425 to 450, 550 to 600 and 650 °C", "at_175_°C_where_the_cycles_give_no_growth": {"left_on_each_nm2": {"O*": 16, "AlO*": 5.5}, "most_limiting_step": "2 OH* → H2O* + O*, in the dose and purge of H2. Its barrier on the bare face is 0.64 eV. Made ten times faster both ways, it raises the growth a few cycles later from 0.12 to 0.47, the most of 7 tried that pile up no residue. Over the last 20 of 200 more cycles the mean growth is 0.47 with that haste, and 0.12 without."}}, "RPBE": {"outcomes": {"50 to 175 °C": "no growth of RuAl, with solid Al2O3 favoured", "200 °C": "self-limited growth, off the film's composition, with solid Al2O3 favoured", "225 °C": "no growth of RuAl, with solid Al2O3 favoured", "250 to 400 °C": "self-limited growth, off the film's composition, with solid Al2O3 favoured", "425 to 500 °C": "self-limited growth, off the film's composition, with solid Al2O3 favoured; a dose converts or removes nearly all of the main solid within reach, so the amounts may depend on that assumed depth", "525 to 650 °C": "self-limited growth, off the film's composition; a dose converts or removes nearly all of the main solid within reach, so the amounts may depend on that assumed depth"}, "°C": [100, 150, 200, 250, 300, 350, 400], "Ru in a cycle": [0, 0, 0.24, 0.17, 0.3, 0.74, 1.4], "Al in a cycle": [0, 0, 0.025, 0, 0, 0, 0], "Ru from the precursor alone": [0, 0, 0, 0, 0, 0, 0], "still_changing_in_the_last_cycle": "225 to 325 °C", "earlier_cycles_that_did_grow_where_the_last_doesn't,_if_ten_or_more": {"225 °C": 78}, "where_the_layer_swings_from_cycle_to_cycle_so_that_the_last_ones'_mean_is_given": "600 to 625 °C", "at_175_°C_where_the_cycles_give_no_growth": {"left_on_each_nm2": {"O*": 12, "AlO*": 4.9}, "most_limiting_step": "H* + O* → OH*, in the dose and purge of H2. Its barrier on the bare face is 1.40 eV. Made ten times faster both ways, it raises the growth a few cycles later from 0.028 to 0.7, the most of 8 tried that pile up no residue. Over the last 20 of 200 more cycles the mean growth is 0.12 with that haste, and 0.028 without."}}, "rev-vdW-DF2, if every adsorbate crowds every other": {"50 to 200 °C": "no growth of RuAl, with solid Al2O3 favoured", "225 to 500 °C": "self-limited growth, off the film's composition, with solid Al2O3 favoured", "525 to 650 °C": "self-limited growth, off the film's composition"}, "rev-vdW-DF2, if a metal atom can join or leave the film with one halogen, as at a kink": {"50 to 125 °C": "no growth of RuAl, with solid Al2O3 favoured", "150 to 250 °C": "self-limited growth, off the film's composition, with solid Al2O3 favoured", "275 °C": "self-limited growth, with solid Al2O3 favoured; a dose converts or removes nearly all of the main solid within reach, so the amounts may depend on that assumed depth", "300 to 375 °C": "self-limited growth, off the film's composition; a dose converts or removes nearly all of the main solid within reach, so the amounts may depend on that assumed depth", "400 to 475 °C": "self-limited growth, with solid Al2O3 favoured; a dose converts or removes nearly all of the main solid within reach, so the amounts may depend on that assumed depth", "500 to 550 °C": "self-limited growth; a dose converts or removes nearly all of the main solid within reach, so the amounts may depend on that assumed depth", "575 to 650 °C": "self-limited growth, off the film's composition; a dose converts or removes nearly all of the main solid within reach, so the amounts may depend on that assumed depth"}}, "one_simulated_cycle": {"about": "The mean of the last 46 of the 100 cycles, which swing, of rev-vdW-DF2's simulation at 275 °C, on each nm². Only the largest amounts are given.", "doses": [{"dose": "RuO4", "gases_given_off_less_taken_up": {"RuO4(g)": -1.7, "AlCl3(g)": 0.12, "CO(g)": 0.043}, "left_after_its_purge": {"O*": 16, "AlO*": 5.5, "Al*": 1.1}, "change_in_solids": {"Ru(s)": 2.8, "RuAl(s)": -0.82, "RuAl2(s)": -0.22}}, {"dose": "Al(CH3)2Cl", "gases_given_off_less_taken_up": {"H2(g)": 5.2, "Al(CH3)2Cl(g)": -3.1, "C2H2(g)": 1.4, "Al(CH3)Cl2(g)": 1.1, "CO(g)": 0.96, "C2H4(g)": 0.14, "AlCl3(g)": 0.13}, "left_after_its_purge": {"O*": 15, "AlO*": 5.2, "Al*": 1.5, "AlCl*": 0.37, "C2*": 0.29, "Al(CH3)*": 0.069}, "change_in_solids": {"Ru(s)": -0.66, "RuAl2(s)": 0.61, "RuAl(s)": 0.045}}, {"dose": "H2", "gases_given_off_less_taken_up": {"H2(g)": -6.5, "H2O(g)": 5.8, "CH4(g)": 0.26, "C2H4(g)": 0.15, "CO(g)": 0.055}, "left_after_its_purge": {"O*": 11, "AlO*": 3.4, "Al*": 1.7, "AlCl*": 0.37, "C*": 0.056}, "change_in_solids": {"Ru(s)": -1.6, "RuAl(s)": 1.6}}]}, "simulated_window_up_to_400_°C": {"rev-vdW-DF2": "none", "r²SCAN+rVV10": "none", "optB88-vdW": "none", "RPBE": "none", "agreement": "No functional has one.", "rev-vdW-DF2, if every adsorbate crowds every other": "none", "rev-vdW-DF2, if a metal atom can join or leave the film with one halogen, as at a kink": "none", "self-limited growth, without the window's other conditions": {"rev-vdW-DF2": "150 to 400 °C", "r²SCAN+rVV10": "200 to 400 °C", "optB88-vdW": "200 to 400 °C", "RPBE": "200 and 250 to 400 °C"}}}